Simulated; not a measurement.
{"formula": "AuTa2S6", "space_group": "C2/m", "property": "plasma frequency and Fermi velocity", "method": {"name": "r²SCAN+rVV10", "program": "The DFT code and BoltzTraP2 26.3.1", "known_error": "In our tests on 28 metals, its plasma frequencies missed the measured ones by 13% in the median and were mostly too high, most of all in the magnets Fe and FeSn, at 1.7 and 2.6 times the measured."}, "notes": ["BoltzTraP2 interpolated the bands from 908 irreducible k-points. The sums over the Fermi surface are at 300 K, without spin–orbit coupling. The plasma frequency is Drude's, unscreened. All electrons are taken to have one mean free path λ, which isn't calculated. Correlations that make electrons heavier are left out."], "values": {"plasma_frequency_eV": 2.1, "rms_fermi_velocity_1e5_m_per_s": 3.79, "resistivity_times_mean_free_path_1e-16_ohm_m2": 48.6, "lowest_plasma_frequency_eV": 0.54, "highest_plasma_frequency_eV": 3.44, "resistivity_times_mean_free_path_along_best_axis_1e-16_ohm_m2": 18.9, "resistivity_times_mean_free_path_along_worst_axis_1e-16_ohm_m2": 535}, "structure": {"cell": {"a": 11.989, "b": 3.288, "c": 10.054, "beta": 115.42}, "sites": [["Au", "2a", 0, 0, 0], ["Ta", "4i", 0.3135, 0, 0.7036], ["S", "4i", 0.016, 0, 0.246], ["S", "4i", 0.2215, 0, 0.1329], ["S", "4i", 0.34, 0, 0.4585]], "relaxed_in": "r²SCAN+rVV10", "starting_structure": "a calculated one from the Alexandria database"}, "ground_state": {"method": "r²SCAN+rVV10", "program": "dft", "energy_above_hull_meV_per_atom": 20, "magnetic_order": "none"}, "notes_on_the_results": {"notes": ["The plasma frequency is 3.44 eV along b, 1.08 at 9° from [101] and 0.54 at 2° from [10−1], with a root mean square of 2.10. On their own k-mesh, these sums have 0.23 states per eV and atom at the Fermi level.", "The resistivity times λ is 18.9 × 10⁻¹⁶ Ω m² along b, 144 along [101] and 535 at 11° from [10−1], with a harmonic mean of 48.6."]}, "run_times": {"this_property": ["r²SCAN+rVV10 single point with band energies, 5 runs (9 atoms, 288 k-points): from 10 s (bands at 125 k-points) to 20 s (bands at 908 k-points) on 16 vCPUs (AMD EPYC), summing to 66 s.", "BoltzTraP2, band interpolation and Boltzmann transport, 3 runs (9 atoms, 3 bands): from 3 s (908 irreducible k-points) to 4 s (326 irreducible k-points) on 4 vCPUs (AMD EPYC), summing to 11 s.", "Together these used 18 vCPU-minutes."]}}